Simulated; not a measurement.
{"formula": "TlHgRu2O8", "space_group": "C2/m", "property": "magnetic ground state among collinear orders", "method": {"name": "r²SCAN", "program": "dft", "known_error": "On insulators without a U in our tests, it told rightly whether a magnet has a net moment or is an antiferromagnet in 124 of 135, missed measured ordered moments by 0.4 μB on average, and gave an order to 9 of 22 that really have none. Its competing phases and elements may have used any of our builds. Put on one zero, their energies agreed within 0.13 meV per atom in nine of ten, but about one magnetic run in fifty ended in another state."}, "notes": ["The moments are spins alone, and a site's is that within a sphere whose radius is about 0.4 of its atom's shortest bond. That holds only a third to three quarters of a 4d or 5d ion's spin.", "A label such as O1 counts that element's sites, in the structure's order.", "The values with spin–orbit coupling rest on a further run, with no atom moved and the spins started along c. All the others leave it out.", "The magnetic orders were compared without spin–orbit coupling, which is strong on Ru, and can change which is lowest."], "caution": "Some of these results are doubtful; see the notes after them.", "structure": {"cell": {"a": 9.924, "b": 6.149, "c": 7.618, "beta": 124.83}, "sites": [["Tl", "2a", 0, 0, 0], ["Hg", "2d", 0, 0.5, 0.5], ["Ru", "4i", 0.2478, 0, 0.6981], ["O", "4i", 0.1221, 0, 0.4201], ["O", "4i", 0.4479, 0, 0.7626], ["O", "8j", 0.2058, 0.2424, 0.7744]], "relaxed_in": "r²SCAN", "starting_structure": "a calculated one from the Alexandria database"}, "values": {"magnetic_order": "antiferromagnetic", "kind_of_order_is_decided_in_this_method": true, "net_moment_μB_per_formula_unit": 0.0, "site_moments_μB": {"Ru": [0.41, -0.41], "O1": [0.16, -0.16], "O3": [0.04, -0.04], "O2": [0.04, -0.04]}, "with_spin_orbit": {"sizes_of_spin_moments_μB": {"Ru": 0.4, "O": {"from": 0.04, "to": 0.16}}}, "without_it_on_the_same_k_points": {"sizes_of_spin_moments_μB": {"Ru": 0.41, "O": {"from": 0.04, "to": 0.16}}}, "list_of_orders": [{"order": "the ground state's order (spins opposed in half of the Ru–Ru pairs at 4.21 Å, all at 4.33 Å and half at 4.97 Å)", "energy_meV_per_magnetic_atom": -46}, {"order": "spins opposed in all of the Ru–Ru pairs at 4.21 Å, none at 4.33 Å and none at 4.97 Å", "energy_meV_per_magnetic_atom": -29}, {"order": "spins opposed in all of the Ru–Ru pairs at 4.21 Å, all at 4.33 Å and none at 4.97 Å", "energy_meV_per_magnetic_atom": -21}, {"order": "spins opposed in all of the Ru–Ru pairs at 4.21 Å, all at 4.33 Å and all at 4.97 Å", "energy_meV_per_magnetic_atom": -14.1}, {"order": "parallel spins (0.2 μB on Ru)", "energy_meV_per_magnetic_atom": 0}]}, "ground_state": {"method": "r²SCAN", "program": "dft", "energy_above_hull_meV_per_atom": 133}, "notes_on_the_results": {"notes": ["By their coarse meshes of k-points, the list's energies can be several meV off.", "The crystal's relaxation moved far from the starting structure.", "Spins are parallel out to 4.04 Å, and opposed in all of the Ru–Ru pairs at 4.33 Å and in none at 4.46 Å. The spins form alternating (010) layers, 3.1 Å apart.", "This is the lowest state found from 25 collinear starts. The list's distances and energies, per Ru, are from rougher runs with fewer k-points, on one structure from earlier in the search, far from the final one. With the two compared states relaxed and with the full k-points, this state lies 56 meV per Ru below parallel spins. The list leaves out further states, from +2.4 up.", "Without a U, the gap in r²SCAN of a compound with moments on an open d shell can be several times too narrow."]}}